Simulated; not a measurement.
{"formula": "Ta2CoIrGe2", "space_group": "Pm", "property": "orbital make-up of the electronic states", "method": {"name": "r²SCAN, with Löwdin's projections of the states", "program": "our DFT code", "known_error": "In our tests on 61 crystals, our DFT code and VASP agreed within 0.05 eV on a centre and 1 point on a share nine times in ten, but another choice of orbitals often changes a share by 10 to 60% of itself, and typically moves a centre by 0.1 eV, or by 0.3 for an early metal's d and 0.7 for a metal's p."}, "notes": ["Our DFT code projects the states on free atoms' orbitals, made orthogonal by Löwdin's method, and our own script averages over energy, so counts and shares are approximate.", "A shell's centre is the mean energy of the middle 80% of its filled states, over all its element's atoms, and its marks are the means around their 10% and 90% points. Its count includes its share of the bonds, so a formally empty shell has one too.", "Energies are from the valence-band top, and states are counted down to −12 eV, or −17 for Ta 5d, Ge 4s and Ge 4p. A shell may have gaps between its marks, so its centre is a mean and needn't be a level. Weight in a distant band can pull a mark far out, and the centre too.", "The shares of the highest filled and the lowest empty state are means over any states that are degenerate with them. Those within 0.3 eV can differ, since a flatter band nearby can outweigh that state.", "The rest of the states lies in shells that aren't named, such as most elements' outer s, or in no orbital, as between the atoms. Most metals' empty p shells aren't projected on, so their neighbours' counts and shares take in part of that weight.", "These states are calculated without spin–orbit coupling, which would split Ir 5d and Ta 5d.", "The remaining notes are on the crystal's structure and ground state.", "r²SCAN puts the magnetic metals Cr, Fe and Co too low in energy beside many of their compounds, so one that has been made can seem unstable, most of all where that element is among its competing phases.", "In an intermetallic compound, boride, carbide or silicide of a transition metal, the gap in r²SCAN can be too wide as well as too narrow.", "With spin–orbit coupling a gap in r²SCAN is usually too narrow, so it needn't be nearer the real one than the gap without."], "caution": "The crystal's structure or ground state is in some doubt; see the notes after the results.", "structure": {"cell": {"a": 7.158, "b": 4.116, "c": 13.672, "beta": 99.72}, "sites": [["Ta", "1a", 0, 0, 0], ["Ta", "1a", 0.2389, 0, 0.7496], ["Ta", "1a", 0.488, 0, 0.5028], ["Ta", "1a", 0.7456, 0, 0.2417], ["Ta", "1b", 0.0089, 0.5, 0.5052], ["Ta", "1b", 0.2447, 0.5, 0.241], ["Ta", "1b", 0.5026, 0.5, 0.0056], ["Ta", "1b", 0.7635, 0.5, 0.758], ["Co", "1a", 0.1853, 0, 0.5658], ["Co", "1a", 0.688, 0, 0.0612], ["Co", "1a", 0.9407, 0, 0.817], ["Co", "1b", 0.1856, 0.5, 0.0598], ["Ir", "1a", 0.4331, 0, 0.3095], ["Ir", "1b", 0.4377, 0.5, 0.8155], ["Ir", "1b", 0.6877, 0.5, 0.5671], ["Ir", "1b", 0.9359, 0.5, 0.311], ["Ge", "1a", 0.1238, 0, 0.3817], ["Ge", "1a", 0.3704, 0, 0.1169], ["Ge", "1a", 0.6362, 0, 0.8804], ["Ge", "1a", 0.8834, 0, 0.6315], ["Ge", "1b", 0.12, 0.5, 0.8794], ["Ge", "1b", 0.3652, 0.5, 0.6258], ["Ge", "1b", 0.6238, 0.5, 0.3769], ["Ge", "1b", 0.8732, 0.5, 0.1173]], "relaxed_in": "r²SCAN", "starting_structure": "a calculated one from the Open Quantum Materials Database"}, "values": {"filled_shells": {"Ta 5d": {"electrons_per_atom": 3.9, "centre_eV": -2.39, "lower_mark_eV": -5.9, "upper_mark_eV": -0.5}, "Co 3d": {"electrons_per_atom": 7.9, "centre_eV": -1.82, "lower_mark_eV": -3.3, "upper_mark_eV": -0.7}, "Ir 5d": {"electrons_per_atom": 7.9, "centre_eV": -3.39, "lower_mark_eV": -5.1, "upper_mark_eV": -1.5}, "Ge 4s": {"electrons_per_atom": 1.4, "centre_eV": -9.08, "lower_mark_eV": -10.2, "upper_mark_eV": -4.4}, "Ge 4p": {"electrons_per_atom": 3.1, "centre_eV": -3.24, "lower_mark_eV": -5.6, "upper_mark_eV": -0.6}}, "shares_within_0.3_eV_of_the_valence_band_top_percent": {"Ta 5d": 37, "Co 3d": 26, "Ge 4p": 19, "Ir 5d": 11, "the rest": 6}, "shares_within_0.3_eV_of_the_conduction_band_bottom_percent": {"Ta 5d": 46, "Co 3d": 31, "Ge 4p": 12, "Ir 5d": 7, "the rest": 2}, "shares_of_the_highest_filled_state_percent": {"Ta 5d": 45, "Co 3d": 25, "Ge 4p": 13, "Ir 5d": 12, "the rest": 6}, "shares_of_the_lowest_empty_state_percent": {"Co 3d": 42, "Ta 5d": 34, "Ge 4p": 15, "Ir 5d": 8, "the rest": 2}}, "ground_state": {"method": "r²SCAN", "program": "our DFT code", "energy_above_hull_meV_per_atom": 29, "magnetic_order": "none"}, "notes_on_the_results": {"notes": ["The remaining notes are on the crystal's structure and ground state.", "The ground state's band edges weren't searched for again with spin–orbit coupling, so its gap with that may be too wide."]}, "run_times": {"this_property": ["Our DFT code, r²SCAN single point with density of states (24 atoms, 72 k-points, 560-point k-mesh for the density of states): 3.3 min on 16 vCPUs (AMD EPYC)."]}}